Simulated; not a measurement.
{"formula": "Ag2WSe4", "space_group": "I-42m", "property": "second-order optical susceptibility", "method": {"name": "r²SCAN perturbation theory to third order, for the electrons at low frequency with the ions held, on the structure from r²SCAN+rVV10", "program": "The DFT code, with our own scripts for the figures over directions", "known_error": "In our tests on CdTe, ZnGeP₂, GaAs and ZnO, whose gaps in r²SCAN are under 1.5 eV, the largest entries were 1.2, 1.2, 1.35 and 3.2 times those measured with infrared light (ZnO's by Zu et al., arXiv:2304.14532), and a smaller entry was far rougher."}, "notes": ["The response has local fields but no excitons, and keeps r²SCAN's own gap, which is about 1.2 eV on its k-mesh, though a mesh can miss the band edges.", "d is half of χ⁽²⁾, in Voigt's notation with x, y and z along a, b and c. Symmetry, and Kleinman's at low frequency, gives the entries that aren't listed, and all change sign in the inverted crystal.", "A powder's d is Kurtz and Perry's root mean square over orientations, which ignores phase matching. The largest d is a size, without its sign.", "The values leave out spin–orbit coupling.", "The remaining notes are on the crystal's structure and ground state.", "r²SCAN+rVV10 puts Cu's and Ag's filled d levels too high, so such a compound's gap is typically 0.6 to 1.1 eV too narrow, and can close."], "structure": {"cell": {"a": 5.991, "c": 10.372}, "sites": [["Ag", "4c", 0, 0.5, 0], ["W", "2a", 0, 0, 0], ["Se", "8i", 0.218, 0.218, 0.1437]], "relaxed_in": "r²SCAN+rVV10", "starting_structure": "a calculated one, made by putting other elements into a structure from the Materials Project or the Crystallography Open Database and relaxing it with the learned potential PET-OMat"}, "values": {"powder_d_pm_per_V": 36.8, "largest_d_with_pump_and_harmonic_polarised_alike_pm_per_V": 50.2, "light_polarised_for_that_d": "at θ = 55° from z and φ = 45° from x", "d_pm_per_V": {"d14": 43.5}, "refractive_indices_for_light_polarised": {"across c": 2.684, "along c": 2.524}, "miller_ratio_pm_per_V": 0.177}, "ground_state": {"method": "r²SCAN+rVV10", "program": "dft", "energy_above_hull_meV_per_atom": 94, "magnetic_order": "none"}, "notes_on_the_results": {"notes": ["Miller's ratio is the powder's d over the cube of the mean linear susceptibility. The run bounds its own numerical error at 0.04 pm/V in an entry of d."]}, "run_times": {"this_property": ["r²SCAN DFPT Raman tensors and χ⁽²⁾ with their ground state (7 atoms, 4×4×4 k-mesh, 5×5×5 k-mesh for the density and further k-points of its own for the field's response): 1.8 min on 16 vCPUs (AMD EPYC)."]}}